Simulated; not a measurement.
{"title": "A matched pair for the selective deposition of HfO₂: Hf(NMe₂)₄, with BuCHCH₂ as the inhibitor, on W(110) and on HfO₂", "precursor": "Hf(NMe₂)₄ [tetrakis(dimethylamido)hafnium]", "inhibitor": "BuCHCH₂ [1-hexene]", "series": ["Selective deposition: Hf(NMe₂)₄ [tetrakis(dimethylamido)hafnium], after each inhibitor, on two surfaces. The first is bare W(110), and the second is amorphous HfO₂ with 6.7 OH per nm²"], "method": "Plane-wave PAW DFT, on periodic slabs. Learned potentials quenched any glass and proposed the poses and paths, and r²SCAN+rVV10 refined the lowest, so it gives the structures, bond lengths and charges. The other functionals' energies are single points on those structures, with hybrids only where the slab has a gap. A lower pose or path may exist, and only a few sorts of first reaction were searched. On a layer those were up to three sorts at what is left of the surface, and one attack on the inhibitor.", "known_errors": "Such calculations failed our test of whether they predict a measured selectivity. A kinetic rule, which we fixed beforehand, turned their energies into a call of growth on one surface, on the other, or with no selectivity. It was right for 22 of 50 published cases (44%), where always saying “no selectivity” is right for 25. Of the 25 selective cases it got 6 and had 3 backwards, and it called 9 of the other 25 selective. Where all the functionals agreed it was right for 19 of 38. On 24 further cases it got 11, as does that same guess. This tests the slabs, the energies and that rule together, and says nothing of any one energy's accuracy. The simpler comparisons of rates that are given here weren't tested themselves, and neither they nor the methods' agreement should be read as a forecast of whether or where a film grows. Each surface is one small, ideal patch, which is taken to stay as it is. A rate is that of the most reactive site that was found, however scarce, so a face with few such sites can seem as reactive as one with many. Steps, grain boundaries, dirt, later reactions, the precursor's decomposition in the gas and the growth of nuclei are left out, so a ratio of first steps' rates isn't a film's selectivity. This method's transition states missed our check against measurements: r²SCAN+rVV10 put 18 of 19, mostly of small molecules on silicon and metals, lower against the gas than experiments do, and was off by 0.38 eV on average (76% of their mean size, or 3.7 decades in a rate at 250 °C), and rev-vdW-DF2 by 0.30 eV (59%). A second check judged r²SCAN+rVV10's mean errors by pass marks that we fixed beforehand. Its measurements are mostly of small molecules, and its desorptions mostly of weakly bound ones, near 200 K. The 55 free-energy barriers to desorption from metals were 22% off, mostly too high, which passes, but is no better than guessing one value for all (rev-vdW-DF2 was 30% off, mostly too low, and misses). Without Au and Ag r²SCAN+rVV10's error is 32%, which would miss. The 31 on bare oxides and graphite were 18% off, which passes (rev-vdW-DF2 was 29% off, and misses). The 20 prefactors of desorption were 1.5 decades off, mostly too high, which only just passes, but is no better than guessing one value for all. The 16 free-energy barriers to a first reaction on metals were 26% off, mostly too low, which misses (rev-vdW-DF2 was 26% off, mostly too low, and misses). The 14 free-energy barriers to a layer's decomposition on metals were 51% off, mostly too high, which misses, and is no better than guessing one value for all (rev-vdW-DF2 was 50% off, and misses). The worst was four times too high, in a perfect layer that left its fragments no free site, and 3 more layers gave no value. The 10 chances that a precursor reacts at a collision were 4.2 decades off, too high in 8, which misses, and is no better than guessing one value for all (rev-vdW-DF2 was 4.0 decades off, too high in 8, and misses). About half of those references are our estimates from the dose that saturates a face, whereas the calculation is for its best site. The 12 chances that H₂ or CH₄ reacts at a collision with a metal were 1.6 decades off, too high in 12, which passes (rev-vdW-DF2 was 1.0 decades off, too high in 10, and passes). The 43 full layers' densities were 27% off, which misses. On metals the outcome was right for 42 of 43 molecules that react on heating, and 18 of 27 that leave whole, which misses. Another 5 of its slowest cases hadn't ended. No rate was checked for a precursor of Mo, Ru or Hf, on a native oxide, or for any precursor on a layer.", "definitions": "Energies are electronic ones, in eV, with no zero-point term. A binding energy, a top and a reaction energy count from the surface and the molecule apart, and are negative where they lie lower. A reaction's top is its highest saddle, or what stands in for one, and its products may lie higher still. Its barrier is that top above the whole molecule's bound state, as it's given. No barrier was searched between that state and the gas or a path's start, so the desorption barrier is taken as the binding's size. A reaction's values are those of the site where its path was followed, and its product may lie lower at another. A table of the fastest reaction's rates takes each method's own fastest at each temperature. But on a layer each reaction's way in from the gas was followed too, and gives the top where it's the harder step. A star marks what is bound to the surface, and ·H a molecule or ligand that has taken up a hydrogen.", "rates": {"about": "Rates are by transition-state theory, from each named method's energies on r²SCAN+rVV10's structures, with a value for each temperature. The spread is the range of the methods' logarithms. rev-vdW-DF2 and optB88-vdW are close kin, so their agreement shows little. Gases are ideal, with their translation, rigid rotation, symmetry number and spin. Calculated vibrations are r²SCAN+rVV10's harmonic ones, of the whole molecule and of the surface's light atoms that it engages. A small imaginary one counts as real, and any under 50 cm⁻¹ is raised to that. Estimated vibrations come from a rule of ours, which turns a gas's rigid motions into soft vibrations and is fitted to calculated ones, so their prefactors are only typical ones. On 919 calculated states, most of them outside that fit, it misses the free energy's thermal part by 12% on average (about 13-fold in a rate at 280 °C), and by far more with bulky ligands, so it's shifted to match a like calculated state where there is one. For a bulky precursor that is bonded or reacting on an insulator's layer, that shift instead comes from fits of ours to how tightly its structure is held, made on about 4,000 calculated states. With each face left out in turn, they miss those states' thermal part by 5% on average (about threefold in a rate at 250 °C). They're less sure in the most crowded states, and at a top that is no saddle. On a conductor's layer the same fits are used, and are less sure, since they were made on insulators. They're corrected there by half of their mean miss on the clean face, for that precursor or else for others. Every site is taken to cover 0.2 nm², to match the calculated one, to ignore its neighbours and to trap each molecule that strikes it while it's empty. Desorption follows from that by detailed balance. “At once” marks a constant over kT/h, about 10¹³ s⁻¹, where this theory fails and no spread is given. A reaction's rate is how fast an unreacted site is converted for good, if that were its only reaction. A product can fall back until its by-product leaves, or until a further step uses it up, which is assumed to take a second. Only the time that a site spends unreacted is counted, so a rate can exceed that step's. An H atom that splits off an arriving molecule on a metal is assumed not to return. The rate includes the wait for a molecule, so it can't exceed the collisions, and methods that all reach that limit may still differ on the barrier. Tunnelling, other conformers and a weakly bound molecule's free gliding are left out, so the spread isn't the whole error. These are single steps on an ideal face, and not rates of growth.", "celsius": [150, 250, 350], "pressures_Pa": {"precursor": 10, "inhibitor": 100}}, "surfaces": {"W(110)": {"is": "bare W(110)", "work_function_eV": {"r²SCAN+rVV10": 4.99}}, "HfO₂": {"is": "amorphous HfO₂ with 6.7 OH per nm²", "note": "This is one patch of 1.2 nm² of one glass, whose sites differ from each other and from other patches'.", "slab's_band_edges_from_the_vacuum_eV": {"r²SCAN+rVV10": {"highest_filled": -5.69, "lowest_empty": -1.4}, "HSE06-D3(BJ)": {"highest_filled": -6.39, "lowest_empty": -1.07}}}}, "precursor_on_the_clean_surfaces": {"W(110)": {"cell": "1.13 nm², 64 atoms before the gas, 3×3 k-points and 510 eV", "whole_molecule": {"held_by": "3 bonds between its Hf and the face's W and 3 bonds between its N and the face's W", "shortest_distances_Å": {"its Hf to the face's W": 2.97, "its N to the face's W": 2.3}, "its_most_stretched_bond": "Hf–N, by 7%", "bader_charge_of_the_bound_molecule_e": -0.37, "binding_energy_eV": {"r²SCAN+rVV10": -4.02, "rev-vdW-DF2": -3.41, "optB88-vdW": -3.36, "spread": "0.66 eV (16%)"}, "vibrations": "calculated", "desorption": {"log10_rate_constant_per_second": {"r²SCAN+rVV10": [-23.7, -14.6, -8.5], "rev-vdW-DF2": [-16.6, -8.8, -3.6], "optB88-vdW": [-15.9, -8.3, -3.2], "spread": [7.8, 6.3, 5.3]}}}, "fastest_reaction_by_r²SCAN+rVV10_at_250_C": {"equation": "Hf(NMe₂)₄ → C₈H₂₃HfN₄* + H*, by C–H scission", "sort": "scission of one of its C–H bonds", "lengths_at_its_top_Å": {"C–H, parting": 1.48}, "bader_charge_of_the_gas's_atoms_at_its_end_e": -1.24, "barrier_eV": {"r²SCAN+rVV10": 0.4, "rev-vdW-DF2": 0.37, "optB88-vdW": 0.44, "spread": "0.07 eV (18%)"}, "reaction_energy_eV": {"r²SCAN+rVV10": -4.89, "rev-vdW-DF2": -4.13, "optB88-vdW": -3.96, "spread": "0.93 eV (19%)"}, "vibrations": "calculated"}, "log10_rate_of_the_fastest_reaction_per_site_per_second": {"r²SCAN+rVV10": [4.1, 4.1, 4.0], "rev-vdW-DF2": [4.1, 4.1, 4.0], "optB88-vdW": [4.1, 4.1, 4.0], "spread": [0.0, 0.0, 0.0]}, "other_reactions": [{"equation": "Hf(NMe₂)₄ → Hf(NMe₂)₃* + NMe₂*", "doubts": ["Some of these results are doubtful; see the notes after them."], "r²SCAN+rVV10": {"reaction_energy_eV": -4.24}, "notes_on_the_results": {"doubts": ["At 250 °C its product mostly falls back.", "One of its bonds parts where no saddle was located, so its saddle is that of another stage."]}}]}, "HfO₂": {"cell": "1.19 nm², 105 atoms before the gas, 1×1 k-points and 540 eV", "doubts": ["Some of these results are doubtful; see the notes after them."], "whole_molecule": {"held_by": "1 bond between its Hf and the face's O, 1 bond between its N and the face's Hf and 1 hydrogen bond between its N and the face's H", "shortest_distances_Å": {"its Hf to the face's O": 2.13, "its N to the face's Hf": 2.33, "its N to the face's H": 1.88}, "its_most_stretched_bond": "Hf–N, by 11%", "bader_charge_of_the_bound_molecule_e": 0.07, "binding_energy_eV": {"r²SCAN+rVV10": -2.19, "rev-vdW-DF2": -1.83, "optB88-vdW": -2.14, "HSE06-D3(BJ)": -2.18, "ωB97M-V": -2.24, "spread": "0.41 eV (19%)"}, "vibrations": "calculated", "desorption": {"log10_rate_constant_per_second": {"r²SCAN+rVV10": [-2.5, 2.2, 5.5], "rev-vdW-DF2": [1.7, 5.7, 8.3], "optB88-vdW": [-1.9, 2.7, 5.9], "HSE06-D3(BJ)": [-2.4, 2.3, 5.5], "ωB97M-V": [-3.2, 1.7, 5.0], "spread": [4.9, 4.0, 3.3]}}}, "fastest_reaction_by_r²SCAN+rVV10_at_250_C": {"equation": "O–H* + Hf(NMe₂)₄ → O–Hf(NMe₂)₃* + HNMe₂", "doubts": ["Some of these results are doubtful; see the notes after them."], "sort": "exchange of its NMe₂ with the face's O–H", "lengths_at_its_top_Å": {"O–H, parting": 1.1, "H–N, forming": 1.5, "Hf–O, forming": 2.56}, "barrier_eV": {"r²SCAN+rVV10": 0.13, "rev-vdW-DF2": 0.16, "optB88-vdW": 0.12, "HSE06-D3(BJ)": 0.13, "ωB97M-V": 0.11, "spread": "0.05 eV (38%)"}, "desorption_barrier_of_the_by_product_eV": {"r²SCAN+rVV10": 1.08, "rev-vdW-DF2": 0.94, "optB88-vdW": 1.08, "HSE06-D3(BJ)": 0.92, "ωB97M-V": 1.17, "spread": "0.25 eV (23%)"}, "vibrations": "calculated and estimated", "notes_on_the_results": {"doubts": ["Another proposed path, which might be lower, came to nothing in DFT."]}}, "log10_rate_of_the_fastest_reaction_per_site_per_second": {"r²SCAN+rVV10": [4.1, 4.1, 4.0], "rev-vdW-DF2": [4.1, 4.1, 3.9], "optB88-vdW": [4.1, 4.1, 4.0], "HSE06-D3(BJ)": [4.1, 4.1, 4.0], "ωB97M-V": [4.1, 4.1, 4.0], "spread": [0.0, 0.0, 0.1]}, "other_reactions": [{"equation": "Hf(NMe₂)₄ → HfC₈H₂₄N₄(H)*, with what it took from the face in brackets", "no_result": "DFT followed it, but its top, its product or its rate was unsound, so its values are left out. As calculated it wasn't clearly faster than those that are given, though it might be."}, {"equation": "Hf(NMe₂)₄ → Hf(NMe₂)₃* + NMe₂*", "no_result": "DFT followed it, but its top, its product or its rate was unsound, so its values are left out. As calculated it wasn't clearly faster than those that are given, though it might be."}], "notes_on_the_results": {"doubts": ["The face has rearranged under the bound molecule, in that 1 of its Hf–O bonds parted. The binding includes that, and no barrier to it was searched for."]}}}, "inhibitor_on_the_clean_surfaces": {"W(110)": {"cell": "1.13 nm², 64 atoms before the gas, 3×3 k-points and 510 eV", "whole_molecule": {"held_by": "5 bonds between its C and the face's W and 1 bond between its H and the face's W", "shortest_distances_Å": {"its C to the face's W": 2.17, "its H to the face's W": 2.0}, "its_most_stretched_bond": "C–C, by 14%", "bader_charge_of_the_bound_molecule_e": -0.92, "binding_energy_eV": {"r²SCAN+rVV10": -2.5, "rev-vdW-DF2": -2.09, "optB88-vdW": -1.96, "spread": "0.54 eV (22%)"}, "vibrations": "calculated", "desorption": {"log10_prefactor_per_second_at_250_C": 19.2, "log10_rate_constant_per_second": {"r²SCAN+rVV10": [-11.3, -5.4, -1.5], "rev-vdW-DF2": [-6.4, -1.5, 1.8], "optB88-vdW": [-4.8, -0.2, 2.9], "spread": [6.5, 5.2, 4.4]}}}, "fastest_reaction_by_r²SCAN+rVV10_at_250_C": {"equation": "BuCHCH₂ → C₆H₁₁* + H*, by C–H scission", "doubts": ["Some of these results are doubtful; see the notes after them."], "sort": "scission of one of its C–H bonds", "lengths_at_its_top_Å": {"C–H, parting": 1.55}, "bader_charge_of_the_gas's_atoms_at_its_end_e": -1.48, "barrier_eV": {"r²SCAN+rVV10": 0.28, "rev-vdW-DF2": 0.28, "optB88-vdW": 0.35, "spread": "0.07 eV (25%)"}, "top_eV": {"r²SCAN+rVV10": -2.22, "rev-vdW-DF2": -1.81, "optB88-vdW": -1.61, "spread": "0.61 eV (27%)"}, "reaction_energy_eV": {"r²SCAN+rVV10": -2.88, "rev-vdW-DF2": -2.4, "optB88-vdW": -2.2, "spread": "0.68 eV (24%)"}, "vibrations": "calculated", "log10_prefactor_per_second_at_250_C": 13.1, "notes_on_the_results": {"doubts": ["By r²SCAN+rVV10 at 250 °C its H could return within a second, so its rate holds only if that H is carried off."]}}, "log10_rate_of_the_fastest_reaction_per_site_per_second": {"r²SCAN+rVV10": [5.4, 5.4, 5.4], "rev-vdW-DF2": [5.4, 5.4, 5.4], "optB88-vdW": [5.4, 5.4, 5.4], "spread": [0.0, 0.0, 0.0]}}, "HfO₂": {"cell": "1.19 nm², 105 atoms before the gas, 1×1 k-points and 540 eV", "whole_molecule": {"held_by": "no bond or hydrogen bond, going by distances", "shortest_distances_Å": {"its H to the face's Hf": 3.04}, "bader_charge_of_the_bound_molecule_e": 0.01, "binding_energy_eV": {"r²SCAN+rVV10": -0.88, "rev-vdW-DF2": -0.73, "optB88-vdW": -0.96, "HSE06-D3(BJ)": -1.03, "ωB97M-V": -0.94, "spread": "0.30 eV (34%)"}, "vibrations": "calculated", "desorption": {"log10_prefactor_per_second_at_250_C": 16.9, "log10_rate_constant_per_second": {"r²SCAN+rVV10": [7.8, 9.5, 10.7], "rev-vdW-DF2": [9.6, 11.0, 11.9], "optB88-vdW": [6.8, 8.7, 10.0], "HSE06-D3(BJ)": [5.9, 8.0, 9.4], "ωB97M-V": [7.0, 8.9, 10.2], "spread": [3.7, 3.0, 2.5]}}}, "fastest_reaction_by_r²SCAN+rVV10_at_250_C": {"equation": "O–H* + BuCHCH₂ → O–(BuCHCH₂·H)*", "doubts": ["Some of these results are doubtful; see the notes after them."], "sort": "addition of the face's O–H across its C=C bond", "lengths_at_its_top_Å": {"O–H, parting": 1.3, "H–C, forming": 1.29, "C–O, forming": 2.05}, "bader_charge_of_the_gas's_atoms_at_its_end_e": 0.62, "barrier_eV": {"r²SCAN+rVV10": 1.68, "rev-vdW-DF2": 1.57, "optB88-vdW": 1.72, "HSE06-D3(BJ)": 1.98, "ωB97M-V": 2.17, "spread": "0.60 eV (36%)"}, "top_eV": {"r²SCAN+rVV10": 0.8, "rev-vdW-DF2": 0.84, "optB88-vdW": 0.75, "HSE06-D3(BJ)": 0.94, "ωB97M-V": 1.23, "spread": "0.48 eV (60%)"}, "reaction_energy_eV": {"r²SCAN+rVV10": -0.95, "rev-vdW-DF2": -0.81, "optB88-vdW": -0.91, "HSE06-D3(BJ)": -1.01, "ωB97M-V": -0.9, "spread": "0.20 eV (21%)"}, "vibrations": "calculated", "log10_prefactor_per_second_at_250_C": 10.2, "notes_on_the_results": {"doubts": ["Its reaction energy is that of a lower form of the product, to which no way was calculated."]}}, "log10_rate_of_the_fastest_reaction_per_site_per_second": {"r²SCAN+rVV10": [-10.8, -9.0, -7.9], "rev-vdW-DF2": [-11.3, -9.5, -8.4], "optB88-vdW": [-10.3, -8.6, -7.6], "HSE06-D3(BJ)": [-12.6, -10.4, -9.0], "ωB97M-V": [-15.9, -13.1, -11.3], "spread": [5.6, 4.5, 3.7]}}}, "inhibitor_layers": {"W(110)": {"form": "a layer of C₆H₁₁ from BuCHCH₂, held by C–W bonds (BuCHCH₂ → C₆H₁₁* + ½ H₂)", "molecules_in_the_cell": 5, "molecules_per_nm2": 3.4, "height_Å": 6.2, "bonds_to_the_face": {"C–W": {"for_each_molecule": 5.0, "mean_Å": 2.35}}, "share_of_the_face_hidden_from_above": 0.97, "widest_opening_from_above_Å": 0.7, "widest_opening_with_one_missing_Å": 3.0, "energy_of_adding_the_first_eV": {"r²SCAN+rVV10": -2.25, "rev-vdW-DF2": -1.9, "optB88-vdW": -1.7, "spread": "0.55 eV (24%)"}}, "HfO₂": {"no_layer": "No layer was built, since by r²SCAN+rVV10 the whole molecule leaves within a second even at 100 °C, and no reaction that was found would leave a lasting product within an hour at 1 kPa and up to 400 °C."}}, "precursor_on_a_full_layer": {"W(110)": {"cell": "1.48 nm², with 169 atoms in the slab and its layer, 2×2 k-points and a cutoff of 510 eV", "not_searched": ["No attack on the inhibitor was searched, since none of the usual sorts suits it and this precursor."], "whole_molecule": {"held_by": "no bond or hydrogen bond, going by distances", "shortest_distances_Å": {"its N to an inhibitor's H": 2.54}, "height_of_its_Hf_above_the_undisturbed_layer's_highest_heavy_atom_Å": 1.0, "bader_charge_of_the_bound_molecule_e": 0.02, "binding_energy_eV": {"r²SCAN+rVV10": -0.88, "rev-vdW-DF2": -0.78, "optB88-vdW": -1.14, "spread": "0.36 eV (41%)"}, "vibrations": "estimated", "desorption": {"log10_prefactor_per_second_at_250_C": 19.1, "log10_rate_constant_per_second": {"r²SCAN+rVV10": [9.9, 11.7, 12.9], "rev-vdW-DF2": [11.2, 12.7, "at once"], "optB88-vdW": [6.8, 9.2, 10.8], "spread": [4.4, 3.5, null]}}}, "fastest_reaction_by_r²SCAN+rVV10_at_250_C": {"equation": "Hf(NMe₂)₄ → C₈H₂₃HfN₄* + H*, by C–H scission", "doubts": ["Some of these results are doubtful; see the notes after them."], "sort": "scission of one of its C–H bonds", "lengths_at_its_top_Å": {"C–H, parting": 1.63}, "barrier_eV": {"r²SCAN+rVV10": 1.61, "rev-vdW-DF2": 1.69, "optB88-vdW": 1.68, "spread": "0.08 eV (5%)"}, "top_eV": {"r²SCAN+rVV10": 0.73, "rev-vdW-DF2": 0.91, "optB88-vdW": 0.54, "spread": "0.37 eV (51%)"}, "reaction_energy_eV": {"r²SCAN+rVV10": -0.15, "rev-vdW-DF2": 0.11, "optB88-vdW": -0.33, "spread": "0.44 eV (293%)"}, "vibrations": "estimated", "log10_prefactor_per_second_at_250_C": 10.6, "notes_on_the_results": {"doubts": ["By r²SCAN+rVV10 at 250 °C its H could return within a second, so its rate holds only if that H is carried off.", "The search moved inhibitors by up to 3.4 Å across the face, and the energies include that. No barrier to those moves was calculated, so the layer may block more than this shows."]}}, "log10_rate_of_the_fastest_reaction_per_site_per_second": {"r²SCAN+rVV10": [-11.9, -10.5, -9.5], "rev-vdW-DF2": [-14.1, -12.3, -11.1], "optB88-vdW": [-9.6, -8.7, -8.0], "spread": [4.5, 3.6, 3.1]}}}, "precursor_on_a_layer_with_one_molecule_missing": {"W(110)": {"cell": "1.48 nm², with 152 atoms in the slab and its layer, 2×2 k-points and a cutoff of 510 eV", "not_searched": ["No attack on the inhibitor was searched, since none of the usual sorts suits it and this precursor."], "whole_molecule": {"held_by": "no bond or hydrogen bond, going by distances", "shortest_distances_Å": {"its H to the face's W": 2.58}, "height_of_its_Hf_above_the_undisturbed_layer's_highest_heavy_atom_Å": 0.8, "bader_charge_of_the_bound_molecule_e": -0.02, "binding_energy_eV": {"r²SCAN+rVV10": -0.94, "rev-vdW-DF2": -0.79, "optB88-vdW": -1.16, "spread": "0.37 eV (39%)"}, "vibrations": "estimated", "desorption": {"log10_prefactor_per_second_at_250_C": 19.1, "log10_rate_constant_per_second": {"r²SCAN+rVV10": [9.2, 11.1, 12.4], "rev-vdW-DF2": [11.0, 12.6, "at once"], "optB88-vdW": [6.7, 9.1, 10.7], "spread": [4.3, 3.5, null]}}}, "fastest_reaction_by_r²SCAN+rVV10_at_250_C": {"equation": "Hf(NMe₂)₄ → C₈H₂₃HfN₄* + H*, by C–H scission", "doubts": ["Some of these results are doubtful; see the notes after them."], "sort": "scission of one of its C–H bonds", "lengths_at_its_top_Å": {"C–H, parting": 1.69}, "barrier_eV": {"r²SCAN+rVV10": 0.92, "rev-vdW-DF2": 0.97, "optB88-vdW": 1.08, "spread": "0.16 eV (17%)"}, "top_eV": {"r²SCAN+rVV10": -0.02, "rev-vdW-DF2": 0.18, "optB88-vdW": -0.08, "spread": "0.26 eV"}, "reaction_energy_eV": {"r²SCAN+rVV10": -0.72, "rev-vdW-DF2": -0.43, "optB88-vdW": -0.75, "spread": "0.32 eV (44%)"}, "vibrations": "estimated", "log10_prefactor_per_second_at_250_C": 11.0, "notes_on_the_results": {"doubts": ["By r²SCAN+rVV10 at 250 °C its H could return within a second, so its rate holds only if that H is carried off."]}}, "log10_rate_of_the_fastest_reaction_per_site_per_second": {"r²SCAN+rVV10": [-2.7, -3.0, -3.2], "rev-vdW-DF2": [-5.1, -4.9, -4.8], "optB88-vdW": [-2.0, -2.5, -2.7], "spread": [3.1, 2.4, 2.1]}, "other_reactions": [{"equation": "Hf(NMe₂)₄ → Hf(NMe₂)₃* + NMe₂*", "r²SCAN+rVV10": {"reaction_energy_eV": 0.79}, "notes_on_the_results": {"doubts": ["At 250 °C its product mostly falls back."]}}]}}, "comparison": {"about": "These are calculated steps on ideal slabs, and no forecast of whether or where a film grows, even where the methods agree. A rule that we built on such steps called 22 of 50 published cases of selective deposition rightly (44%), where always saying “no selectivity” gets 25. What follows comes from the same states as the rates above. The precursor's uptake is how often an empty site gains it for at least a second. Where the bound molecule stays that long, every collision is assumed to count, less any that a calculated saddle before that state turns back. Otherwise it's the collisions times the chance of its likeliest reaction that leaves its central atom there. It has a range where a product can fall back or carry that atom off, or where the whole molecule, if it ignored its neighbours, would fill most sites but leaves within a second, as the further step that uses that state up takes a second or no time. Where r²SCAN+rVV10 has a by-product leave within that second, its calculated exit is the further step, and gives no range. By our own criterion the inhibitor stays where a lone molecule takes the layer's form within 100 s at 100 Pa, and then can't return to the gas within a second. A form that loses an H to a metal, or an acidic one to a bare metallic nitride's N or a metal's adsorbed O (whose hop to the metal is assumed), stays instead unless it's over 0.2 eV uphill in free energy, with that H adsorbed or gone as H₂ at 0.1 Pa, and always where we lack the H's energy. The layer is then taken to be complete, unless heat removes one of its molecules, or takes one over the top of a scission on a metal (other than a β hydrogen's), within a second, which may only thin it, and the precursor then has no rate. Nor has it where a form that wouldn't last crosses such a top, or loses one of two fragments other than H, sooner than it returns to the gas. Otherwise, where no form stays the surface is taken to be clean, though a few molecules may still break there, and where only another form does, whose layer wasn't calculated, the precursor has no rate. A layer is full by our own cut-off on what a further molecule gains, and a missing molecule's site is as it was before the inhibitor came. Further bonds, cross-links and reactions of a molecule's leftover ligands are left out, and only a few sorts of loss were searched. A form that has given off a by-product is assumed not to return, though on a hydroxylated oxide it might, by taking a neighbouring OH's proton.", "the_inhibitor's_fate": {"W(110)": {"note": "These leave out its decomposition, which has no calculated rate.", "r²SCAN+rVV10": ["stays unless it decomposes", "stays unless it decomposes", "stays but may not fill its layer"], "rev-vdW-DF2": ["stays unless it decomposes", "stays but may not fill its layer", "stays but may not fill its layer"], "optB88-vdW": ["stays unless it decomposes", "stays unless it decomposes", "stays but may not fill its layer"]}, "HfO₂": {"r²SCAN+rVV10": ["reacts too slowly to stay", "reacts too slowly to stay", "reacts too slowly to stay"], "rev-vdW-DF2": ["reacts too slowly to stay", "reacts too slowly to stay", "reacts too slowly to stay"], "optB88-vdW": ["reacts too slowly to stay", "reacts too slowly to stay", "reacts too slowly to stay"], "HSE06-D3(BJ)": ["reacts too slowly to stay", "reacts too slowly to stay", "reacts too slowly to stay"], "ωB97M-V": ["reacts too slowly to stay", "reacts too slowly to stay", "reacts too slowly to stay"]}}, "log10_of_the_precursor's_uptake_on_W(110)_over_that_on_HfO₂": {"without the inhibitor": {"r²SCAN+rVV10": [0.0, 0.0, 0.0], "rev-vdW-DF2": [0.0, 0.0, 0.2], "optB88-vdW": [0.0, 0.0, 0.0], "spread": [0.0, 0.0, 0.2]}}, "at_250_C": {"the inhibitor": "By r²SCAN+rVV10, on W(110) the inhibitor stays unless it decomposes, and on HfO₂ it reacts too slowly to stay. On W(110) no rate is given for the layer's loss by heat or H₂O.", "without the inhibitor": "By r²SCAN+rVV10, on W(110) the precursor binds by 4.0 eV and stays, and is assumed to be taken up at every collision, which is an upper limit, as any barrier on its way in is left out. On HfO₂ the precursor is taken up by reacting (O–H* + Hf(NMe₂)₄ → O–Hf(NMe₂)₃* + HNMe₂), at about 10^4 s⁻¹. Its calculated uptake is within tenfold on the two by all 3 methods. It's over 1 s⁻¹ on both by all 3 methods."}}, "run_times": {"about": "Measured hours of all the calculations that this pair draws on, most of which other records share. A card is a GPU.", "programs": ["dft", "dft", "PET-MAD-S 1.6.0", "simple-dftd3 1.7"], "r²SCAN+rVV10": {"core_hours": 1049.38}, "rev-vdW-DF2": {"core_hours": 121.91}, "optB88-vdW": {"core_hours": 113.56}, "HSE06-D3(BJ)": {"core_hours": 33.28, "card_hours": 0.06}, "ωB97M-V": {"core_hours": 82.31, "card_hours": 0.14}, "searches, and other runs": {"core_hours": 349.0, "card_hours": 0.26}}}